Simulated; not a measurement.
{"formula": "C11H9NO2", "space_group": "P-1", "property": "orbital make-up of the electronic states", "method": {"name": "r²SCAN+rVV10, with Löwdin's projections of the states", "program": "our DFT code", "known_error": "In our tests on 61 crystals, our DFT code and VASP agreed within 0.05 eV on a centre and 1 point on a share nine times in ten, but another choice of orbitals often changes a share by 10 to 60% of itself, and typically moves a centre by 0.1 eV, or by 0.3 for an early metal's d and 0.7 for a metal's p."}, "notes": ["Our DFT code projects the states on free atoms' orbitals, made orthogonal by Löwdin's method, and our own script averages over energy, so counts and shares are approximate.", "A shell's centre is the mean energy of the middle 80% of its filled states, over all its element's atoms, and its marks are the means around their 10% and 90% points. Its count includes its share of the bonds, so a formally empty shell has one too.", "What a shell has below the lowest energy that is counted, as in the 2s bands of N, O and F, is left out, so its count can be short.", "Energies are from the valence-band top, and states are counted down to −12 eV. A shell may have gaps between its marks, so its centre is a mean and needn't be a level. Weight in a distant band can pull a mark far out, and the centre too.", "The shares of the highest filled and the lowest empty state are means over any states that are degenerate with them. Those within 0.3 eV can differ, since a flatter band nearby can outweigh that state.", "The rest of the states lies in shells that aren't named, such as most elements' outer s, or in no orbital, as between the atoms."], "caution": "The crystal's structure or ground state is in some doubt; see the notes after the results.", "structure": {"cell": {"a": 5.803, "b": 7.298, "c": 10.466, "alpha": 100.73, "beta": 97.68, "gamma": 100.92}, "sites": [["C", "2i", -0.0333, 0.1206, 0.1697], ["C", "2i", -0.0175, 0.0729, 0.293], ["C", "2i", 0.0726, 0.6414, 0.245], ["C", "2i", 0.1646, 0.2279, 0.1353], ["C", "2i", 0.1938, 0.1342, 0.383], ["C", "2i", 0.3178, 0.6962, 0.4353], ["C", "2i", 0.32, 0.7258, 0.2355], ["C", "2i", 0.3758, 0.6902, 0.5637], ["C", "2i", 0.3944, 0.7648, 0.1123], ["C", "2i", 0.3783, 0.2865, 0.2241], ["C", "2i", 0.3961, 0.2421, 0.3499], ["H", "2i", 0.1717, 1.0128, 0.6814], ["H", "2i", 0.2, 0.926, 0.8994], ["H", "2i", 0.151, 0.2672, 0.04], ["H", "2i", 0.2059, 0.0989, 0.4793], ["H", "2i", 0.2303, 0.6225, 0.6059], ["H", "2i", 0.2827, 0.6619, 0.027], ["H", "2i", 0.3723, 0.9078, 0.1027], ["H", "2i", 0.419, 0.241, 0.8859], ["H", "2i", 0.466, 0.6296, 0.8016], ["O", "2i", 0.0816, 0.6249, 0.3736], ["O", "2i", 0.1087, 0.4081, 0.8361], ["N", "2i", 0.4576, 0.7571, 0.3497]], "relaxed_in": "r²SCAN+rVV10", "starting_structure": "a measured one from the Crystallography Open Database"}, "values": {"filled_shells": {"C 2p": {"electrons_per_atom": 2.7, "centre_eV": -5.07, "lower_mark_eV": -9.7, "upper_mark_eV": -1.2}, "H 1s": {"electrons_per_atom": 0.7, "centre_eV": -5.62, "lower_mark_eV": -9.7, "upper_mark_eV": -3.1}, "O 2p": {"electrons_per_atom": 4.5, "centre_eV": -4.71, "lower_mark_eV": -9.0, "upper_mark_eV": -1.4}, "N 2p": {"electrons_per_atom": 3.6, "centre_eV": -4.24, "lower_mark_eV": -9.7, "upper_mark_eV": -1.3}}, "shares_within_0.3_eV_of_the_valence_band_top_percent": {"C 2p": 85, "O 2p": 12, "H 1s": 2, "N 2p": 1, "the rest": 1}, "shares_within_0.3_eV_of_the_conduction_band_bottom_percent": {"C 2p": 71, "N 2p": 13, "O 2p": 11, "H 1s": 3, "the rest": 2}, "shares_of_the_highest_filled_state_percent": {"C 2p": 83, "O 2p": 13, "H 1s": 2, "N 2p": 1, "the rest": 1}, "shares_of_the_lowest_empty_state_percent": {"C 2p": 69, "N 2p": 15, "O 2p": 11, "H 1s": 3, "the rest": 3}}, "ground_state": {"method": "r²SCAN+rVV10", "program": "our DFT code", "energy_above_hull_meV_per_atom": 225, "magnetic_order": "none"}, "notes_on_the_results": {"notes": ["The remaining notes are on the crystal's structure and ground state.", "Its volume ends 7% smaller than in the measured structure from which it began. The calculation leaves out thermal and zero-point expansion.", "In our tests on crystals of molecules, so narrow a gap in r²SCAN+rVV10 was typically 25 to 40% narrower than HSE06's, which may itself be too narrow."]}, "run_times": {"this_property": ["Our DFT code, r²SCAN+rVV10 single point with density of states (46 atoms, 60 k-points, 480-point k-mesh for the density of states): 92 s on 16 vCPUs (AMD EPYC)."]}}